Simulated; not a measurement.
{"formula": "AuTi4S8", "space_group": "F-43m", "property": "relaxed structure and formation energy", "method": {"name": "r²SCAN", "program": "dft", "known_error": "On compounds other than oxides and halides in our tests, it missed measured formation enthalpies by 0.06 eV per atom and volumes by 1.6% on average. Its competing phases and elements may have used any of our builds. Put on one zero, their energies agreed within 0.13 meV per atom in nine of ten, but about one magnetic run in fifty ended in another state."}, "notes": ["A learned potential took the relaxation's first steps, and DFT finished it. No distortion of lower symmetry was looked for, except any that an order of spins or orbitals brings, so the crystal may be unstable against one.", "The values with spin–orbit coupling rest on a further run, with no atom moved. All the others leave it out.", "The hull is built from a list of measured and predicted phases of these elements, in the same method. Most of those were relaxed by a learned potential and then loosely by DFT, which in a few left the potential's cell as it was.", "In our tests the cohesive energies of 22 transition metals missed by 0.4 eV per atom on average, and a compound carries its elements' errors in proportion.", "The states at the Fermi level are averaged over about 0.1 eV.", "A label such as S1 counts that element's sites, in the structure's order.", "The formation energy is relative to fcc Au, ω-Ti (lower in r²SCAN than its usual form) and orthorhombic S₈.", "Our list of phases has no other structure of this formula, so none was compared."], "caution": "Some of these results are doubtful; see the notes after them.", "structure": {"cell": {"a": 10.104}, "sites": [["Au", "4a", 0, 0, 0], ["Ti", "16e", 0.3795, 0.3795, 0.3795], ["S", "16e", 0.1363, 0.1363, 0.1363], ["S", "16e", 0.6193, 0.6193, 0.6193]], "relaxed_in": "r²SCAN", "before_relaxation": {"source": "a calculated one from the Alexandria database", "space_group": "F-43m", "cell": {"a": 10.149}, "sites": [["Au", "4a", 0, 0, 0], ["Ti", "16e", 0.3798, 0.3798, 0.3798], ["S", "16e", 0.1367, 0.1367, 0.1367], ["S", "16e", 0.6191, 0.6191, 0.6191]]}}, "values": {"formation_energy_eV_per_atom": -1.328, "energy_above_hull_meV_per_atom": 54, "cohesive_energy_eV_per_atom": 4.85, "band_gap_eV": 0.0, "states_at_fermi_level_per_eV_per_atom": 0.5, "unenhanced_sommerfeld_coefficient_mJ_per_K2_per_mol_of_atoms": 1.18, "density_g_per_cm3": 4.15, "volume_Å3_per_atom": 19.84, "magnetic_order": "none", "list_of_orders": [{"order": "parallel spins", "energy_meV_per_magnetic_atom": -0.9}, {"order": "no moments", "energy_meV_per_magnetic_atom": 0}], "formation_energy_with_spin_orbit_eV_per_atom": -1.329, "band_gap_with_spin_orbit_eV": 0.0, "states_at_fermi_level_with_spin_orbit_per_eV_per_atom": 0.51, "dimensions_of_bonding": 3, "is_polar": false, "nearest_neighbours_Å": {"Au–S": 2.39, "Ti–S": 2.42}, "neighbours": {"Au": "4 S at 2.39 Å [AuS₄ tetrahedron]", "Ti": "6 S (3 at 2.42 and 3 at 2.47 Å) [TiS₆ octahedron, angles 82 to 94°]", "S1": "1 Au at 2.39 Å and 3 Ti at 2.47 Å", "S2": "3 Ti at 2.42 Å"}, "shortest_distances_of_other_pairs_Å": {"Ti–Ti": 3.44}, "lowest_mixture_of_other_formulas": [{"formula": "TiS2", "space_group": "P-3m1", "share_of_atoms": 0.923, "formation_energy_eV_per_atom": -1.498, "structure_is_from": "the Materials Project"}, {"formula": "Au", "share_of_atoms": 0.077}], "energy_above_that_mixture_meV_per_atom": 54}, "notes_on_the_results": {"notes": ["Through its 4 S, Au shares corners with 12 Ti. Through its 6 S, Ti shares edges with 6 Ti, and corners with 3 Au.", "This is the lowest state found from two collinear starts. The list's distances and energies, per Ti, are from rougher runs with fewer k-points, on the structure relaxed from parallel spins. With the two compared states relaxed and with the full k-points, none of them keeps its moments."]}, "run_times": {"relaxation_and_ground_state": ["The learned potential PET-MAD, first guess at the structure, which DFT may not use (13 atoms): 13 s on 4 vCPUs (AMD EPYC).", "r²SCAN single point, 7 runs (13 atoms): from 9 s (5×5×5 k-mesh, light settings) to 32 s (7×7×7 k-mesh, spin-polarised) on 4 vCPUs (AMD EPYC), summing to 2.2 min.", "r²SCAN relaxation (13 atoms, 6×6×6 k-mesh, 6 steps): 11 s on 16 vCPUs (AMD EPYC).", "r²SCAN single point with band energies (13 atoms, 6×6×6 k-mesh, bands at 47 k-points): 23 s on 4 vCPUs (AMD EPYC).", "r²SCAN single point with density of states (13 atoms, 4×4×4 k-mesh, 8×8×8 k-mesh for the density of states): 16 s on 4 vCPUs (AMD EPYC).", "r²SCAN+SOC single point with density of states (13 atoms, 4×4×4 k-mesh, 8×8×8 k-mesh for the density of states): 14 s on 16 vCPUs (AMD EPYC).", "Together these used 19 vCPU-minutes."]}}